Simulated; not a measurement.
{"formula": "Tl3BSe3", "space_group": "P2_1/m", "property": "point defect", "of": {"defect": "Be on B's site"}, "method": {"name": "r²SCAN+rVV10 supercell at one k-point, searched from several starting structures in PBEsol, corrected for its size, and set against HSE06's band edges", "program": "VASP 6.6.1, with our DFT code for the band edges and the permittivity, and pydefect 0.10.1 for the correction", "known_error": "Twenty-four acceptors' levels were 0.26 eV from measured ones on average, and mostly too deep; formation energies were 0.5 eV off for Schottky and Frenkel pairs, nearly all in halides, and a like calculation of neutral oxygen vacancies was 0.8 eV off."}, "notes": ["Charges from +1 to −1 were calculated, in a supercell of 56 atoms whose images lie 12.2 Å apart. There, at one mean-value k-point, away from Γ, VASP relaxed nine defect structures with PBEsol, and then, with r²SCAN+rVV10, the best at each charge that the defect held. A relaxation stops, often at its first step in the second functional, once it is predicted to gain under 4 meV more in the first or 8 meV in the second, and that gain is counted. One that runs out of steps may have up to 50 meV left. The size correction (after Kumagai and Oba) uses a static permittivity of 22 to 32 by axis.", "Only the nearest neighbours are listed, so longer bonds may be left out.", "The remaining notes are on the crystal's structure and ground state.", "Without spin–orbit coupling, a narrow gap in r²SCAN+rVV10 of a compound of Sb, Te, Hg or Tl can be too wide as well as too narrow.", "With spin–orbit coupling a gap in r²SCAN+rVV10 is usually too narrow, so it needn't be nearer the real one than the gap without."], "structure": {"cell": {"a": 5.546, "b": 10.098, "c": 6.832, "beta": 97.01}, "sites": [["Tl", "2e", 0.1921, 0.25, 0.0201], ["Tl", "4f", 0.2679, 0.5571, 0.6672], ["B", "2e", 0.6071, 0.25, 0.7389], ["Se", "2e", 0.3106, 0.25, 0.5519], ["Se", "4f", 0.2456, 0.5822, 0.1669]], "relaxed_in": "r²SCAN+rVV10", "starting_structure": "a measured one from the Crystallography Open Database"}, "values": {"host_band_gap_eV": 1.23, "stable_charges": [0, -1], "transition_levels": [{"charges": "0/-1", "above_valence_band_eV": 0.01, "below_conduction_band_eV": 1.22, "kind": "shallow acceptor"}], "formation_energy_with_fermi_level_at_valence_band_top_eV": {"+1": 1.3, "0": 0.86, "-1": 0.87}, "formation_energy_with_fermi_level_in_mid_gap_eV": 0.25, "growth_for_these_energies": {"favours_the_defect": "most", "chemical_potentials_from_elements_at_0_K_eV": {"Be": -1.69, "B": -0.43}, "in_equilibrium_with": ["solid Tl₅Se₃ from the Materials Project", "solid BeSe from the Materials Project", "solid TlSe from the Materials Project"]}}, "ground_state": {"method": "r²SCAN+rVV10", "program": "our DFT code", "energy_above_hull_meV_per_atom": 0, "magnetic_order": "none"}, "notes_on_the_results": {"notes": ["Aligned by the mean electrostatic potential, HSE06's valence-band top lies 0.10 eV below r²SCAN+rVV10's, and its conduction-band bottom 0.09 eV above r²SCAN+rVV10's, whose gap is 1.05 eV with the supercell's settings. These values leave out spin–orbit coupling, which narrows the ground state's gap by 0.14 eV. Unless it is said below, a deep level stays put while those edges move, so its depth changes by that edge's shift.", "The level (0/−1) is shallow: no deeper state of its hole was found by a search that began in PBEsol, and a hydrogen-like model with a calculated band mass of 0.48 free-electron masses binds it by under 0.01 eV. No positive state was found to be stable in the gap (though the crossing (+1/−1) lies only 0.21 eV inside the valence band).", "At a charge of −1, it has 3 Se at 2.14 Å, where B had 3 Se at 1.96 Å.", "At a charge of +1 it or the atoms near it can rearrange, but the best such structure that was found misses being stable by 0.44 eV where it comes nearest: it has 3 Se at 2.01 to 2.14 Å, where B had 3 Se at 1.96 Å, and lies 0.5 Å off the site, and two Se have formed a bond of 2.49 Å.", "With the Fermi level less than 0.36 eV below the conduction-band bottom its energy is below zero, so it would form until it had pushed the Fermi level back."]}, "run_times": {"this_property": ["Our DFT code, r²SCAN single point (14 atoms, 24 k-points): 13 s on 4 vCPUs (AMD EPYC).", "Our DFT code, r²SCAN single point (14 atoms, 108 k-points): 11 s on 16 vCPUs (AMD EPYC).", "Our DFT code, r²SCAN single point with band energies, 3 runs (14 atoms, 24 k-points): from 10 s (bands at 57 k-points) to 13 s (bands at 78 k-points) on 16 vCPUs (AMD EPYC), summing to 33 s.", "Our DFT code, HSE06 single point with band energies (14 atoms, 40 k-points, bands at 5 k-points): 4.2 min on 16 vCPUs (AMD EPYC).", "Our DFT code, r²SCAN single point with band energies (14 atoms, 72 k-points, bands at 4 k-points): 17 s on 4 vCPUs (AMD EPYC).", "Our DFT code, r²SCAN DFPT Γ-point phonons, permittivity and Born charges with their ground state (14 atoms, 60 k-points, further k-points of its own for the field's response): 2.7 min on 16 vCPUs (AMD EPYC).", "pydefect, finite-size charge corrections, 11 runs: 2 to 3 s each on 4 vCPUs (AMD EPYC), summing to 25 s.", "Its runs, timed or not, include those on the perfect crystal, and any on an element, but not those behind its hull of competing phases."]}}